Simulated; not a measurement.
{"formula": "MnS", "space_group": "Fm-3m", "property": "relaxed structure and ground state", "method": {"name": "MS2", "program": "VASP 6.6.1", "in_general": "The crystal is relaxed with density functional theory in VASP, a plane-wave PAW code, using MS2, a meta-GGA functional, with spin. DFT starts from a learned potential's guess (PET-MAD or PET-OMat) where that lies near the starting structure, and from the starting structure too where the guess goes far. A few collinear magnetic orders are tried wherever a moment survives, and the relaxation keeps the starting symmetry unless such an order lowers it. All this is at 0 K, for perfectly ordered crystals, without zero-point energy, spin–orbit coupling, a Hubbard U or long-range dispersion forces. VASP gives the energies, forces and stresses, and our own optimiser moves the atoms and the cell, with the stress corrected for the finite cutoff. In our tests, runs on one structure settled in states up to 0.17 eV per atom apart, and volumes were up to 8% too small."}, "values": {"volume_Å3_per_atom": 17.05, "density_g_per_cm3": 4.24, "formation_energy_eV_per_atom": -0.788, "band_gap_eV": 1.55, "least_direct_gap_eV": 1.91, "magnetic_order": "antiferromagnetic", "net_spin_moment_μB_per_formula_unit": 0.0, "largest_atomic_spin_moment_μB": 4.26}, "structure": {"cell": {"a": 5.147}, "sites": [["Mn", "4a", 0, 0, 0], ["S", "4b", 0.5, 0.5, 0.5]], "relaxed_in": "MS2", "starting_structure": "a measured one from the Crystallography Open Database", "before_relaxation": {"space_group": "Fm-3m", "cell": {"a": 5.224}, "sites": [["Mn", "4a", 0, 0, 0], ["S", "4b", 0.5, 0.5, 0.5]]}}, "measured": ["Measured at an unlisted temperature: a = 5.224 Å (Wyckoff, Crystal Structures, volume 1, 1963; COD 9008675). The relaxed volume is 4.4% smaller."], "notes_on_the_results": {"notes": ["Relaxed MnS: space group Fm-3m, 2 atoms in the primitive cell, 17.05 Å³ per atom, 4.24 g/cm³", "Neighbours: Mn has 6 S at 2.57 Å [MnS₆ octahedron]. S has 6 Mn at 2.57 Å. The shortest Mn–Mn distance is 3.64 Å.", "DFT ends in this structure both from the starting structure and from a learned potential's guess.", "Formation energy: −0.788 eV per atom, from antiferromagnetic distorted δ-Mn (space group I4/mmm, not its usual form) and orthorhombic S₈ (space group Fddd).", "Magnetism: antiferromagnetic, with no net moment. Spins are opposed in half of the Mn–Mn pairs at 3.64 Å and in all at 5.15 Å. The spins form alternating (111) layers, 3.0 Å apart. The pairs that S bridges at over 140° are Mn–S–Mn at 5.15 Å (180°), all opposed. The moments within atomic spheres, whose radii are about 0.4 of each atom's shortest bond and so grow with it, are Mn ±4.26 μB.", "This is the lowest state found from five collinear starts. On the structure relaxed from parallel spins, rougher runs with fewer k-points give the states these energies in meV per Mn, by the share of Mn–Mn pairs that are opposed: this order (half at 3.67 Å and all at 5.19 Å), −117; 2/3 at 3.67 Å and 1/3 at 5.19 Å, −79; 1/4 at 3.67 Å and half at 5.19 Å, −75; 2/3 at 3.67 Å and none at 5.19 Å, −41; parallel, 0. With each relaxed and with the full k-points, this state lies 124 meV per Mn below parallel spins. In the list, the states at −41 and 0 are metals.", "This order strains the crystal by up to 0.7%, which is averaged out in the structure above.", "Band gap (MS2): 1.55 eV, indirect. The least direct gap is 1.91 eV. That is in the zone of the magnetic cell, which is twice as large as the crystal's primitive cell and folds its bands."]}, "run_times": {"this_calculation": ["VASP, MS2 single point, 10 runs (spin-polarised): from 37 s (2 atoms, 6×6×6 k-mesh, light settings) to 8.9 min (8 atoms, 432 k-points, light settings) on 4 vCPUs, summing to 37 min.", "The learned potential PET-OMat, finite-difference Hessian to precondition DFT's relaxation, 4 runs: from 6 s (2 atoms) to 8 s (4 atoms) on 4 vCPUs (Intel Xeon), summing to 28 s.", "VASP, MS2 relaxation, 2 runs (2 atoms, spin-polarised): 2.4 min (8×8×8 k-mesh, 2 steps) and 8.5 min (12×12×12 k-mesh, 5 steps) on 4 vCPUs (Intel Xeon).", "VASP, MS2 relaxation, 2 runs (spin-polarised, 3 steps): 3.0 min (4 atoms, 64 k-points) and 5.5 min (2 atoms, 15×15×15 k-mesh) on 16 vCPUs.", "VASP, MS2 single point with band energies (4 atoms, 256 k-points, bands at 111 k-points, spin-polarised): 5.2 min on 16 vCPUs (AMD EPYC).", "Together these used 6.8 vCPU-hours."]}}